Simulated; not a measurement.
{"formula": "CeNiGe2", "space_group": "Cmcm", "property": "a calculation that gave no result", "of": {"calculation": "a metal's optical spectrum", "settings": {"wavelength": 633, "thickness": 10, "windows": true}}, "method": {"name": "a metal's optical spectrum, for the crystal as relaxed in r²SCAN", "program": "dft"}, "notes": ["The remaining notes are on the crystal's structure and ground state.", "r²SCAN leaves the 4f electron of trivalent Ce at the Fermi level, which can make an insulator a metal. A partly filled 4f shell has several states in r²SCAN, and a calculation can end in one that is up to 0.1 eV per atom above the lowest.", "r²SCAN can give a metal moments that are too large, or that the real one lacks, and can choose the wrong order."], "structure": {"cell": {"a": 4.269, "b": 16.62, "c": 4.209}, "sites": [["Ce", "4c", 0, 0.1093, 0.25], ["Ni", "4c", 0, 0.3175, 0.25], ["Ge", "4c", 0, 0.4573, 0.25], ["Ge", "4c", 0, 0.7502, 0.25]], "relaxed_in": "r²SCAN", "starting_structure": "a measured one from the Crystallography Open Database"}, "ground_state": {"method": "r²SCAN", "program": "dft", "energy_above_hull_meV_per_atom": 0, "magnetic_order": "antiferromagnetic"}, "notes_on_the_results": {"notes": ["It was stopped before it finished."]}, "run_times": {"this_calculation": ["r²SCAN single point with independent-particle optics, with its SCF unconverged (16 atoms, 288 k-points, 155 empty bands, spin-polarised): 11 min on 16 vCPUs (AMD EPYC).", "r²SCAN single point with independent-particle optics, unfinished (16 atoms, 288 k-points, 155 empty bands, spin-polarised): 7.5 h on 16 vCPUs (AMD EPYC).", "Together these used 123 vCPU-hours."]}}